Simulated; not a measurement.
{"formula": "Y4PtCu3", "space_group": "Pmm2", "property": "orbital make-up of the electronic states", "method": {"name": "r²SCAN, with Löwdin's projections of the states", "program": "our DFT code", "known_error": "In our tests on 61 crystals, our DFT code and VASP agreed within 0.05 eV on a centre and 1 point on a share nine times in ten, but another choice of orbitals often changes a share by 10 to 60% of itself, and typically moves a centre by 0.1 eV, or by 0.3 for an early metal's d and 0.7 for a metal's p."}, "notes": ["Our DFT code projects the states on free atoms' orbitals, made orthogonal by Löwdin's method, and our own script averages over energy, so counts and shares are approximate.", "A shell's centre is the mean energy of the middle 80% of its filled states, over all its element's atoms, and its marks are the means around their 10% and 90% points. Its count includes its share of the bonds, so a formally empty shell has one too.", "Energies are from the Fermi level, and states are counted down to −12 eV, or −17 for Y 4d. A shell may have gaps between its marks, so its centre is a mean and needn't be a level. Weight in a distant band can pull a mark far out, and the centre too.", "Densities of states are of both spins, and are converged to about 5%, except beside narrow peaks and in dips. Those at the Fermi level are averaged over about 0.1 eV, so beside a steep edge they take in its tail.", "The rest of the states lies in shells that aren't named, such as most elements' outer s, or in no orbital, as between the atoms. Most metals' empty p shells aren't projected on, so their neighbours' counts and shares take in part of that weight.", "The d shell of Y is wide enough to take in part of the neighbours' states, so its weight in the filled states and at the Fermi level can be too high.", "These states are calculated without spin–orbit coupling, which would split Pt 5d."], "values": {"filled_shells": {"Y 4d": {"electrons_per_atom": 2.1, "centre_eV": -2.1, "lower_mark_eV": -4.5, "upper_mark_eV": -0.3}, "Pt 5d": {"electrons_per_atom": 9.0, "centre_eV": -3.7, "lower_mark_eV": -4.5, "upper_mark_eV": -2.5}, "Cu 3d": {"electrons_per_atom": 9.7, "centre_eV": -3.34, "lower_mark_eV": -4.0, "upper_mark_eV": -2.8}}, "states_at_the_fermi_level_per_eV_per_atom": 0.69, "mean_states_per_eV_per_atom_in_ranges_from_the_fermi_level": {"−1.5 to 0 eV": 0.53, "−0.3 to 0 eV": 0.6, "0 to 0.3 eV": 0.78, "0 to 1.5 eV": 0.92}, "shares_at_the_fermi_level_percent": {"Y 4d": 69, "Cu 3d": 4, "Pt 5d": 2, "the rest": 25}, "states_at_the_fermi_level_per_eV_per_atom_of_its_element": {"Y 4d": 0.95, "Pt 5d": 0.099, "Cu 3d": 0.065}}, "structure": {"cell": {"a": 3.774, "b": 4.459, "c": 10.334}, "sites": [["Y", "1a", 0, 0, 0], ["Y", "1b", 0, 0.5, 0.2786], ["Y", "1c", 0.5, 0, 0.5029], ["Y", "1d", 0.5, 0.5, 0.7785], ["Pt", "1a", 0, 0, 0.7179], ["Cu", "1b", 0, 0.5, 0.5628], ["Cu", "1c", 0.5, 0, 0.2094], ["Cu", "1d", 0.5, 0.5, 0.0703]], "relaxed_in": "r²SCAN", "starting_structure": "a calculated one from the Alexandria database"}, "ground_state": {"method": "r²SCAN", "program": "our DFT code", "energy_above_hull_meV_per_atom": 8, "magnetic_order": "none"}, "notes_on_the_results": {"notes": ["Within 1.5 eV of the Fermi level the density of states, per eV and atom and averaged over about 0.1 eV, is highest (1.16) at +0.60 eV. Within 1.5 eV of the Fermi level it is lowest (0.23) at the lower end of that range."]}, "run_times": {"this_property": ["Our DFT code, r²SCAN single point with density of states (8 atoms, 320 k-points, 1,785-point k-mesh for the density of states): 45 s on 16 vCPUs (AMD EPYC)."]}}